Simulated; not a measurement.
{"series": "Ions by the loss of O2CH from M(O2CH)3, in the gas", "what_changes": "the central atom, M", "about": "These values are gathered from the members' own records, and the series may have further members that aren't given here. A pair of members is compared in the methods that have both. The methods disagree on it if two put it in opposite orders, each by more than any stated margin, and it's otherwise too close to tell if one is within that margin. Signs are counted likewise. A percentage is null where the mean size is within the margin. Agreement between methods doesn't show that they're right.", "quantities": [{"quantity": "the threshold at 0 K of dissociative attachment, with the electron on what is lost, in eV", "methods_and_checks": ["A threshold is the least energy that an electron has to bring for the parts at rest, with no barrier or resonance calculated, and a negative one means that the step gives out energy. Single points in PySCF, in a triple-zeta basis with diffuse functions (quadruple zeta for CCSD(T)), on ωB97X-D3(BJ) structures, with a shared spin–orbit shift and, unless the value is vertical, zero-point energy. A member may never have been made. Each ion has the lowest form that any start reached. Other isomers weren't searched for, and may lie lower. Thresholds of attachment aren't checked against measurements."], "members": [{"member": "e⁻ + Mo(O2CH)3 → Mo(O2CH)2 + O2CH⁻", "ωB97M-V": 0.73, "PBE0-D3(BJ)": 0.61, "r²SCAN-D4": 0.78, "B2GP-PLYP-D3(BJ)": 0.67}, {"member": "e⁻ + Ru(O2CH)3 → Ru(O2CH)2 + O2CH⁻", "ωB97M-V": -0.18, "PBE0-D3(BJ)": -0.2, "r²SCAN-D4": 0.11, "B2GP-PLYP-D3(BJ)": -0.21}, {"member": "e⁻ + Rh(O2CH)3 → Rh(O2CH)2 + O2CH⁻", "ωB97M-V": -0.55, "PBE0-D3(BJ)": -0.5, "r²SCAN-D4": -0.12, "B2GP-PLYP-D3(BJ)": -0.47}, {"member": "e⁻ + Ir(O2CH)3 → Ir(O2CH)2 + O2CH⁻", "ωB97M-V": -0.08, "PBE0-D3(BJ)": -0.07, "r²SCAN-D4": 0.09, "B2GP-PLYP-D3(BJ)": -0.11}, {"member": "e⁻ + Al(O2CH)3 → Al(O2CH)2 + O2CH⁻", "ωB97M-V": 2.68, "PBE0-D3(BJ)": 2.38, "r²SCAN-D4": 2.45, "B2GP-PLYP-D3(BJ)": 2.52, "CCSD(T)": 2.58}, {"member": "e⁻ + Ga(O2CH)3 → Ga(O2CH)2 + O2CH⁻", "ωB97M-V": 1.14, "PBE0-D3(BJ)": 1.03, "r²SCAN-D4": 1.08, "B2GP-PLYP-D3(BJ)": 1.17}, {"member": "e⁻ + In(O2CH)3 → In(O2CH)2 + O2CH⁻", "ωB97M-V": 0.72, "PBE0-D3(BJ)": 0.59, "r²SCAN-D4": 0.64, "B2GP-PLYP-D3(BJ)": 0.69}], "agreement": {"margin": 0.05, "all methods": {"on_each_member's_sign": {"agree": 5, "disagree": 2}, "on_each_pair's_order": {"agree": 19, "disagree": 0, "too_close_to_tell": 2}}, "PBE0-D3(BJ) against ωB97M-V": {"on_each_member's_sign": {"agree": 7, "disagree": 0}, "on_each_pair's_order": {"agree": 20, "disagree": 0, "too_close_to_tell": 1}, "mean_difference": -0.0886, "mean_absolute_difference_as_percent_of_the_mean_size": 12.2, "mean_absolute_difference_in_changes_between_members_as_percent_of_their_mean_size": 10.9}, "r²SCAN-D4 against ωB97M-V": {"on_each_member's_sign": {"agree": 5, "disagree": 2}, "on_each_pair's_order": {"agree": 19, "disagree": 0, "too_close_to_tell": 2}, "mean_difference": 0.0814, "mean_absolute_difference_as_percent_of_the_mean_size": 21.5, "mean_absolute_difference_in_changes_between_members_as_percent_of_their_mean_size": 22.5}, "B2GP-PLYP-D3(BJ) against ωB97M-V": {"on_each_member's_sign": {"agree": 7, "disagree": 0}, "on_each_pair's_order": {"agree": 20, "disagree": 0, "too_close_to_tell": 1}, "mean_difference": -0.0286, "mean_absolute_difference_as_percent_of_the_mean_size": 6.9, "mean_absolute_difference_in_changes_between_members_as_percent_of_their_mean_size": 6.8}}}, {"quantity": "the threshold at 0 K of dissociative ionisation, in eV", "methods_and_checks": ["A threshold is the least energy that an electron has to bring for the parts at rest, with no barrier or resonance calculated, and a negative one means that the step gives out energy. Single points in PySCF, in a triple-zeta basis with diffuse functions (quadruple zeta for CCSD(T)), on ωB97X-D3(BJ) structures, with a shared spin–orbit shift and, unless the value is vertical, zero-point energy. A member may never have been made. Each ion has the lowest form that any start reached. Other isomers weren't searched for, and may lie lower. The check that follows covers only the members that are marked as within it. On 16 measured thresholds of dissociative ionisation (of halomethanes, three hydrides and three carbonyls), ωB97M-V is off by a mean of 0.25 eV (2.1%), which passes the limit of 3% that was set beforehand, as do its trends."], "members": [{"member": "e⁻ + Mo(O2CH)3 → Mo(O2CH)2⁺ + O2CH + 2 e⁻", "ωB97M-V": 12.16, "PBE0-D3(BJ)": 11.87, "r²SCAN-D4": 11.81, "B2GP-PLYP-D3(BJ)": 12.23}, {"member": "e⁻ + Ru(O2CH)3 → Ru(O2CH)2⁺ + O2CH + 2 e⁻", "ωB97M-V": 12.02, "PBE0-D3(BJ)": 11.66, "r²SCAN-D4": 11.71, "B2GP-PLYP-D3(BJ)": 11.98}, {"member": "e⁻ + Rh(O2CH)3 → Rh(O2CH)2⁺ + O2CH + 2 e⁻", "note": "The methods disagree on the spin of Rh(O2CH)2⁺: the triplet is lower in PBE0-D3(BJ) and r²SCAN-D4, by up to 0.16 eV. The relaxed Rh(O2CH)2⁺ is taken as the singlet in every method.", "ωB97M-V": 12.28, "PBE0-D3(BJ)": 12.06, "r²SCAN-D4": 12.08, "B2GP-PLYP-D3(BJ)": 12.34}, {"member": "e⁻ + Ir(O2CH)3 → Ir(O2CH)2⁺ + O2CH + 2 e⁻", "ωB97M-V": 12.14, "PBE0-D3(BJ)": 11.82, "r²SCAN-D4": 11.78, "B2GP-PLYP-D3(BJ)": 12.25}, {"member": "e⁻ + Al(O2CH)3 → Al(O2CH)2⁺ + O2CH + 2 e⁻", "ωB97M-V": 12.12, "PBE0-D3(BJ)": 11.9, "r²SCAN-D4": 11.89, "B2GP-PLYP-D3(BJ)": 12.19, "CCSD(T)": 12.23}, {"member": "e⁻ + Ga(O2CH)3 → Ga(O2CH)2⁺ + O2CH + 2 e⁻", "ωB97M-V": 11.73, "PBE0-D3(BJ)": 11.5, "r²SCAN-D4": 11.53, "B2GP-PLYP-D3(BJ)": 11.87}, {"member": "e⁻ + In(O2CH)3 → In(O2CH)2⁺ + O2CH + 2 e⁻", "ωB97M-V": 11.66, "PBE0-D3(BJ)": 11.41, "r²SCAN-D4": 11.41, "B2GP-PLYP-D3(BJ)": 11.78}], "agreement": {"margin": 0.05, "all methods": {"on_each_member's_sign": {"agree": 7, "disagree": 0}, "on_each_pair's_order": {"agree": 18, "disagree": 1, "too_close_to_tell": 2}}, "PBE0-D3(BJ) against ωB97M-V": {"on_each_member's_sign": {"agree": 7, "disagree": 0}, "on_each_pair's_order": {"agree": 18, "disagree": 0, "too_close_to_tell": 3}, "mean_difference": -0.27, "mean_absolute_difference_as_percent_of_the_mean_size": 2.2, "mean_absolute_difference_in_changes_between_members_as_percent_of_their_mean_size": 23.9}, "r²SCAN-D4 against ωB97M-V": {"on_each_member's_sign": {"agree": 7, "disagree": 0}, "on_each_pair's_order": {"agree": 18, "disagree": 0, "too_close_to_tell": 3}, "mean_difference": -0.271, "mean_absolute_difference_as_percent_of_the_mean_size": 2.3, "mean_absolute_difference_in_changes_between_members_as_percent_of_their_mean_size": 30.3}, "B2GP-PLYP-D3(BJ) against ωB97M-V": {"on_each_member's_sign": {"agree": 7, "disagree": 0}, "on_each_pair's_order": {"agree": 18, "disagree": 0, "too_close_to_tell": 3}, "mean_difference": 0.0757, "mean_absolute_difference_as_percent_of_the_mean_size": 0.7, "mean_absolute_difference_in_changes_between_members_as_percent_of_their_mean_size": 24.6}}}, {"quantity": "the threshold at 0 K of dissociative attachment, with the electron on what remains, in eV", "methods_and_checks": ["A threshold is the least energy that an electron has to bring for the parts at rest, with no barrier or resonance calculated, and a negative one means that the step gives out energy. Single points in PySCF, in a triple-zeta basis with diffuse functions (quadruple zeta for CCSD(T)), on ωB97X-D3(BJ) structures, with a shared spin–orbit shift and, unless the value is vertical, zero-point energy. A member may never have been made. Each ion has the lowest form that any start reached. Other isomers weren't searched for, and may lie lower. Thresholds of attachment aren't checked against measurements."], "members": [{"member": "e⁻ + Mo(O2CH)3 → Mo(O2CH)2⁻ (rearranged) + O2CH", "note": "Mo(O2CH)2⁻ has 2 stretched or broken Mo–O bonds (3.10 Å). So this value isn't comparable with an intact ion's. The quartet of Mo(O2CH)2⁻ lies too close to its sextet to be sure of its spin.", "ωB97M-V": 3.63, "PBE0-D3(BJ)": 3.22, "r²SCAN-D4": 3.25, "B2GP-PLYP-D3(BJ)": 3.63}, {"member": "e⁻ + Ru(O2CH)3 → Ru(O2CH)2⁻ + O2CH", "note": "The methods disagree on the spin of Ru(O2CH)2⁻: the quartet is lower in PBE0-D3(BJ) and B2GP-PLYP-D3(BJ), by up to 0.06 eV. The relaxed Ru(O2CH)2⁻ is taken as the doublet in every method.", "ωB97M-V": 1.88, "PBE0-D3(BJ)": 1.89, "r²SCAN-D4": 2.03, "B2GP-PLYP-D3(BJ)": 1.94}, {"member": "e⁻ + Rh(O2CH)3 → Rh(O2CH)2⁻ + O2CH", "ωB97M-V": 0.94, "PBE0-D3(BJ)": 1.0, "r²SCAN-D4": 1.27, "B2GP-PLYP-D3(BJ)": 1.1}, {"member": "e⁻ + Ir(O2CH)3 → Ir(O2CH)2⁻ + O2CH", "note": "The triplet of Ir(O2CH)2⁻ lies too close to its singlet to be sure of its spin.", "ωB97M-V": 1.96, "PBE0-D3(BJ)": 1.84, "r²SCAN-D4": 1.87, "B2GP-PLYP-D3(BJ)": 1.91}, {"member": "e⁻ + Al(O2CH)3 → Al(O2CH)2⁻ (rearranged) + O2CH", "note": "Al(O2CH)2⁻ has 2 stretched or broken Al–O bonds (3.37, 4.01 Å). So this value isn't comparable with an intact ion's.", "ωB97M-V": 4.49, "PBE0-D3(BJ)": 4.23, "r²SCAN-D4": 4.35, "B2GP-PLYP-D3(BJ)": 4.56, "CCSD(T)": 4.57}, {"member": "e⁻ + Ga(O2CH)3 → Ga(O2CH)2⁻ (rearranged) + O2CH", "note": "Ga(O2CH)2⁻ has 2 stretched or broken Ga–O bonds (2.82, 2.83 Å). So this value isn't comparable with an intact ion's.", "ωB97M-V": 1.94, "PBE0-D3(BJ)": 1.78, "r²SCAN-D4": 1.8, "B2GP-PLYP-D3(BJ)": 2.15}, {"member": "e⁻ + In(O2CH)3 → In(O2CH)2⁻ + O2CH", "ωB97M-V": 1.36, "PBE0-D3(BJ)": 1.12, "r²SCAN-D4": 1.12, "B2GP-PLYP-D3(BJ)": 1.37}], "agreement": {"margin": 0.05, "all methods": {"on_each_member's_sign": {"agree": 7, "disagree": 0}, "on_each_pair's_order": {"agree": 17, "disagree": 4}}, "PBE0-D3(BJ) against ωB97M-V": {"on_each_member's_sign": {"agree": 7, "disagree": 0}, "on_each_pair's_order": {"agree": 18, "disagree": 1, "too_close_to_tell": 2}, "mean_difference": -0.16, "mean_absolute_difference_as_percent_of_the_mean_size": 7.8, "mean_absolute_difference_in_changes_between_members_as_percent_of_their_mean_size": 13.6}, "r²SCAN-D4 against ωB97M-V": {"on_each_member's_sign": {"agree": 7, "disagree": 0}, "on_each_pair's_order": {"agree": 17, "disagree": 3, "too_close_to_tell": 1}, "mean_difference": -0.0729, "mean_absolute_difference_as_percent_of_the_mean_size": 9.1, "mean_absolute_difference_in_changes_between_members_as_percent_of_their_mean_size": 19.4}, "B2GP-PLYP-D3(BJ) against ωB97M-V": {"on_each_member's_sign": {"agree": 7, "disagree": 0}, "on_each_pair's_order": {"agree": 19, "disagree": 0, "too_close_to_tell": 2}, "mean_difference": 0.0657, "mean_absolute_difference_as_percent_of_the_mean_size": 3.5, "mean_absolute_difference_in_changes_between_members_as_percent_of_their_mean_size": 7.6}}}]}